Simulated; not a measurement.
{"formula": "FeCoNiPt", "space_group": "Pmmm", "property": "electric field gradients and quadrupole couplings", "method": {"name": "r²SCAN", "program": "our DFT code", "known_error": "These runs use our DFT code's usual PAW data, as the ground state did."}, "notes": ["The gradients are for atoms at rest. Vzz is the tensor's principal value of largest size. A coupling is the size of eQVzz/h, for the isotope's tabulated quadrupole moment Q (Stone, IAEA, INDC(NDS)-0833, 2021).", "Spin–orbit coupling is left out, which can move the gradients at and beside Pt. In our tests it moved some heavy elements' by next to nothing, and Bi's in Bi₂Se₃ by over half.", "We haven't compared a gradient at Pt with measurement, so the known error doesn't cover it.", "The gradients are those of the magnetic state, whose order, uneven filling of the orbitals or slight distortion can give a site a gradient or an asymmetry that the structure's symmetry forbids. Where it makes a site's atoms differ, the largest is given. An NQR line leaves out the hyperfine field of that order, which would split it.", "The remaining notes are on the crystal's structure and ground state.", "r²SCAN puts the magnetic metals Cr, Fe and Co too low in energy beside many of their compounds, so one that has been made can seem unstable, most of all where that element is among its competing phases.", "r²SCAN can give a metal moments that are too large, or that the real one lacks, and can choose the wrong order."], "caution": "Some of these results are doubtful; see the notes after them.", "values": {"sites": {"Fe": {"Vzz_1e21_V_per_m2": 1.77, "asymmetry": 0.33}, "Co": {"Vzz_1e21_V_per_m2": -3.75, "asymmetry": 0.11, "isotope": "59Co", "quadrupole_coupling_size_MHz": 38.1, "highest_NQR_line_MHz": 8.15}, "Ni": {"Vzz_1e21_V_per_m2": -0.19, "asymmetry": 0.11, "isotope": "61Ni", "quadrupole_coupling_size_MHz": 0.743, "highest_NQR_line_MHz": 0.372}, "Pt": {"Vzz_1e21_V_per_m2": 1.38, "asymmetry": 0.33, "Vzz_axis": "along a"}}}, "structure": {"cell": {"a": 3.609, "b": 3.665, "c": 3.723}, "sites": [["Fe", "1a", 0, 0, 0], ["Co", "1f", 0.5, 0.5, 0], ["Ni", "1d", 0.5, 0, 0.5], ["Pt", "1g", 0, 0.5, 0.5]], "relaxed_in": "r²SCAN", "starting_structure": "a calculated one from the Alexandria database"}, "ground_state": {"method": "r²SCAN", "program": "our DFT code", "energy_above_hull_meV_per_atom": 5, "magnetic_order": "ferromagnetic"}, "notes_on_the_results": {"notes": ["By Löwdin's projections in our DFT code, Pt's d orbitals hold 9.07 electrons, and dxy + dx²−y² − (dxz + dyz)/2 − dz² is −0.01, with z along the axis of Vzz. These counts move charge from anions to cations, so they compare only between sites with like neighbours, and to about 0.03 electron. A positive imbalance makes Vzz more positive, but uneven p orbitals, which aren't counted, often outweigh it.", "The gradient at Pt is what is left of large parts that cancel.", "The gradient at Ni is less sure than the known error says. In our repeats of gradients over 0.3 × 10²¹ V/m² that passed our other checks, our DFT code's and VASP's sizes differed by over a quarter at 17 of 48 sites of Ni, against 4% of the sites of most other elements.", "At Fe, Co and Ni, a coarser mesh of k-points may change the gradient by up to a quarter, or by 0.04 × 10²¹ V/m² where it is small."]}, "run_times": {"this_property": ["Our DFT code, r²SCAN single point with electric field gradients (4 atoms, 20,328 k-points, spin-polarised): 3.0 min on 16 vCPUs (Intel Xeon).", "Our DFT code, r²SCAN single point with electric field gradients on a coarser k-mesh as a check (4 atoms, 7,680 k-points, spin-polarised): 80 s on 16 vCPUs (Intel Xeon).", "Our DFT code, r²SCAN single point (4 atoms, 4,056 k-points, spin-polarised): 58 s on 16 vCPUs (AMD EPYC).", "Together these used 85 vCPU-minutes."]}}